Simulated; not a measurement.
{"formula": "Sr3Hg2", "space_group": "P4/mbm", "property": "relaxed structure and formation energy", "method": {"name": "r²SCAN", "program": "our DFT code", "known_error": "On alloys and other crystals with few anions or none in our tests, it missed measured formation enthalpies by 0.05 eV per atom and volumes by 1.5% on average. Its competing phases and elements may have used one too. Put on one zero, their energies agreed within 0.13 meV per atom in nine of ten, but about one magnetic run in fifty ended in another state."}, "notes": ["A learned potential took the relaxation's first steps, and DFT finished it. No distortion of lower symmetry was looked for, except any that an order of spins or orbitals brings, so the crystal may be unstable against one.", "The values with spin–orbit coupling rest on a further run, with no atom moved. All the others leave it out. In our tests on six compounds, our DFT code and VASP differed by 0.01 eV per atom on average in the coupling's effect on the formation energy.", "The hull is built from a list of measured and predicted phases of these elements, in the same method. Most of those were relaxed by a learned potential and then loosely by DFT, which in a few left the potential's cell as it was.", "The states at the Fermi level are averaged over about 0.1 eV.", "A label such as Sr1 counts that element's sites, in the structure's order.", "Our list of phases has no other structure of this formula, so none was compared."], "structure": {"cell": {"a": 8.89, "c": 4.604}, "sites": [["Sr", "2a", 0, 0, 0], ["Sr", "4h", 0.1561, 0.6561, 0.5], ["Hg", "4g", 0.3613, 0.8613, 0]], "relaxed_in": "r²SCAN", "before_relaxation": {"source": "a calculated one from the Materials Project", "space_group": "P4/mbm", "cell": {"a": 9.012, "c": 4.494}, "sites": [["Sr", "2a", 0, 0, 0], ["Sr", "4h", 0.1527, 0.6527, 0.5], ["Hg", "4g", 0.3568, 0.8568, 0]]}}, "values": {"formation_energy_eV_per_atom": -0.477, "energy_above_hull_meV_per_atom": 5, "cohesive_energy_eV_per_atom": 1.74, "band_gap_eV": 0.0, "states_at_fermi_level_per_eV_per_atom": 0.8, "unenhanced_sommerfeld_coefficient_mJ_per_K2_per_mol_of_atoms": 1.88, "density_g_per_cm3": 6.06, "volume_Å3_per_atom": 36.39, "magnetic_order": "none", "formation_energy_with_spin_orbit_eV_per_atom": -0.529, "band_gap_with_spin_orbit_eV": 0.0, "states_at_fermi_level_with_spin_orbit_per_eV_per_atom": 0.73, "dimensions_of_bonding": 3, "is_polar": false, "nearest_neighbours_Å": {"Sr–Hg": 3.44}, "neighbours": {"Sr1": "4 Hg at 3.44 Å and 8 Sr at 4.07 Å", "Sr2": "6 Hg (2 at 3.46 and 4 at 3.49 Å) and 5 Sr (1 at 3.92 and 4 at 4.07 Å)", "Hg": "8 Sr (2 at 3.44, 2 at 3.46 and 4 at 3.49 Å) and 1 Hg at 3.49 Å"}, "lowest_mixture_of_other_formulas": [{"formula": "Sr5Hg3", "space_group": "P4/mmm", "share_of_atoms": 0.8, "formation_energy_eV_per_atom": -0.458, "structure_is_from": "OQMD"}, {"formula": "SrHg", "space_group": "Pm-3m", "share_of_atoms": 0.2, "formation_energy_eV_per_atom": -0.58, "structure_is_from": "the Materials Project"}], "energy_above_that_mixture_meV_per_atom": 5}, "notes_on_the_results": {"notes": ["The formation energy is relative to fcc Sr (ferromagnetic in r²SCAN, unlike the real metal; the moments lower it by about 8 meV per atom) and solid Hg.", "The relaxed crystal is itself among the listed phases, one from the Materials Project, and the Materials Project or the COD lists a sample in its space group.", "No lower state came from starting with parallel or opposed spins."]}, "run_times": {"relaxation_and_ground_state": ["Our DFT code, r²SCAN single point, 8 runs (10 atoms): from 6 s (80 k-points, light settings) to 58 s (80 k-points, spin-polarised, light settings) on 4 vCPUs, summing to 2.6 min.", "Our DFT code, r²SCAN single point, 3 runs (20 atoms, 54 k-points, spin-polarised, light settings): 10 to 19 s each on 16 vCPUs (AMD EPYC), summing to 40 s.", "Our DFT code, r²SCAN relaxation (10 atoms, 108 k-points, 6 steps): 16 s on 4 vCPUs (AMD EPYC 9R45).", "Our DFT code, r²SCAN relaxation (10 atoms, 252 k-points, 4 steps): 16 s on 16 vCPUs (Intel Xeon).", "Our DFT code, r²SCAN single point with band energies (10 atoms, 160 k-points, bands at 74 k-points): 33 s on 4 vCPUs (Intel Xeon 6975P-C).", "Our DFT code, r²SCAN single point with density of states (10 atoms, 64 k-points, 512-point k-mesh for the density of states): 15 s on 4 vCPUs (Intel Xeon 6975P-C).", "Our DFT code, r²SCAN+SOC single point with density of states (10 atoms, 64 k-points, 512-point k-mesh for the density of states): 32 s on 16 vCPUs (AMD EPYC).", "Together these used 38 vCPU-minutes."]}}